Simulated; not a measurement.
{"formula": "SrCa2Te3", "space_group": "Immm", "property": "point defect", "of": {"defect": "F on Te's site", "site": ["Te", "4j", 0.5, 0, 0.1738]}, "method": {"name": "HSE06 supercell at one k-point, with the atoms held where r²SCAN+rVV10 left them after a search in PBEsol, and corrected for its size", "program": "VASP 6.6.1, with our DFT code for the band gap and the permittivities, and pydefect 0.10.1 for the correction"}, "notes": ["Charges from +1 to −1 were calculated, in a supercell of 48 atoms whose images lie 11.2 Å apart. There, at one mean-value k-point, away from Γ, VASP relaxed twelve defect structures with PBEsol, and then, with r²SCAN+rVV10, the best at each charge that the defect held. A relaxation stops, often at its first step in the second functional, once it is predicted to gain under 4 meV more in the first or 8 meV in the second, and that gain is counted. One that runs out of steps may have up to 50 meV left. The size correction (after Kumagai and Oba) uses a static permittivity of 11.0 to 11.6 by axis. Of two sites it is on the one that is lowest at a charge of +1, by 0.46 eV in PBEsol. Its other charges were started only there, and on another site its levels may differ.", "Only the nearest neighbours are listed, so longer bonds may be left out.", "A shallow level's depth isn't the hybrid's own, since the model takes its mass and permittivity from the study in r²SCAN.", "The remaining notes are on the crystal's structure and ground state.", "The gap in r²SCAN+rVV10 is typically 20 to 30% too narrow, by our tests.", "With spin–orbit coupling a gap in r²SCAN+rVV10 is usually too narrow, so it needn't be nearer the real one than the gap without."], "caution": "Some of these results are doubtful; see the notes after them.", "structure": {"cell": {"a": 4.561, "b": 6.472, "c": 13.688}, "sites": [["Sr", "2a", 0, 0, 0], ["Ca", "4i", 0, 0, 0.3345], ["Te", "2d", 0.5, 0, 0.5], ["Te", "4j", 0.5, 0, 0.1738]], "relaxed_in": "r²SCAN+rVV10", "starting_structure": "a calculated one from the Alexandria database"}, "values": {"host_band_gap_eV": 2.33, "stable_charges": [1, 0], "further_charges_may_be_stable": true, "transition_levels": [{"charges": "+1/0", "above_valence_band_eV": 2.29, "below_conduction_band_eV": 0.04, "kind": "shallow donor"}]}, "ground_state": {"method": "r²SCAN+rVV10", "program": "our DFT code", "energy_above_hull_meV_per_atom": 11, "magnetic_order": "none"}, "notes_on_the_results": {"notes": ["VASP then ran HSE06 on two of the defect's structures and on the perfect cell, with the atoms held. Those are the states that were stable in r²SCAN or might become so, and the hybrid hasn't tested any other charge. The valence-band top is the perfect cell's highest level, moved by r²SCAN's step from its k-point to the true top, and the gap of 2.3 eV is HSE06's by our DFT code. These values leave out spin–orbit coupling, which narrows the ground state's gap by 0.27 eV.", "As the Fermi level rises through the gap, the defect's charge goes from +1 to 0. (+1/0) is shallow: no deeper state of its electron was found, and a hydrogen-like model with a calculated band mass of 0.36 free-electron masses binds it by roughly 0.039 eV. No negative state was found to be stable in the gap.", "Counting from the valence-band top, the study from r²SCAN+rVV10's energies, in the same gap, has (+1/0) shallow, about 0.039 eV from the conduction-band bottom by a hydrogen-like model.", "At a charge of +1, it has 1 Ca at 2.31 Å and 2 Sr at 2.54 Å, where Te had 4 Ca at 3.17 to 3.24 Å and 2 Sr at 3.30 Å (of which 3 Ca are now 4.24 to 4.45 Å away), and lies 1.2 Å off the site.", "In HSE06 some of the charge is in a band at a charge of 0, so that state is left out.", "At a charge of −1 the extra electrons spread widely from each of the search's usual starting structures that settled in PBEsol, whose conduction band lies too low. So four distorted starting structures were relaxed again at a k-point where that band lies 0.68 eV higher. None gave a settled structure with those electrons localised in the gap. A DX centre isn't ruled out.", "These further numbers aren't settled. A state at a charge of 0 isn't counted, since some of the charge is in a band. If it is counted, then by HSE06's own states, at +1 and 0, (+1/0) lies 0.05 eV inside the conduction band. The energy of so spread an electron depends on the cell. At its one k-point, the perfect crystal's lowest empty level lies 0.26 eV above the conduction-band bottom, and the electron gains up to 0.08 eV by exchange with itself."], "on_the_method": {"known_error": "Twenty donors' levels were 0.13 eV from measured ones on average, but the eight deeper than 0.1 eV were 0.3 off and the worst 1.2."}}, "run_times": {"this_property": ["Our DFT code, r²SCAN single point, 2 runs (6 atoms): 6 s (48 k-points) and 11 s (192 k-points) on 4 vCPUs (AMD EPYC).", "Our DFT code, r²SCAN single point with band energies, 3 runs (6 atoms, 48 k-points): from 11 s (bands at 18 k-points) to 15 s (bands at 38 k-points) on 4 vCPUs (AMD EPYC), summing to 39 s.", "Our DFT code, HSE06 single point with band energies (6 atoms, 48 k-points, bands at 2 k-points): 47 s on 16 vCPUs (Intel Xeon).", "Our DFT code, r²SCAN single point with band energies (6 atoms, 135 k-points, bands at 4 k-points): 7 s on 4 vCPUs (Intel Xeon).", "Our DFT code, r²SCAN DFPT Γ-point phonons, permittivity and Born charges with their ground state (6 atoms, 72 k-points, further k-points of its own for the field's response): 32 s on 16 vCPUs (Intel Xeon).", "pydefect, finite-size charge corrections, 11 runs: 1 to 3 s each on 4 vCPUs (AMD EPYC), summing to 18 s.", "Its runs, timed or not, include those on the perfect crystal, and the semilocal search for the defect's structures."]}}